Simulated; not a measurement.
{"formula": "Hf2Rh3In2", "space_group": "R-3m", "property": "optical response and colour of a metal", "method": {"name": "r²SCAN", "program": "dft", "known_error": "In our tests on 21 metals, its reflectance near 633 nm missed the measured one by 4 percentage points in the median, but by 19 to 28 in copper, TiN and AuAl₂, and in an earlier test by 38 in VN."}, "notes": ["The spectrum is that of independent particles, without local fields or spin–orbit coupling. The free electrons' damping isn't calculated, but taken as 0.1 eV. The transitions between bands are smeared by 0.1 eV, and their lifetimes, which would smooth peaks and dips, are left out.", "A reflectance is a flat surface's at normal incidence, and the colour is that of its mirror reflection in daylight. They and ε are means over polarisations. The film is free-standing and has that mean ε, and the sunlight is AM1.5G. The sphere is far smaller than the wavelength, and a value for a range is a mean over photon energy. The dip is the lowest clear local minimum from 390 to 750 nm, and its place is only rough.", "The lowest plasmon is taken as the first energy at which ε₁ rises through zero with an ε₂ under 2, or under 5 if that zero is sharp. The strongest peak of energy loss can lie far higher. Over 8 eV ε₁ often grazes zero, so the plasmon can be many eV wide, and another zero could have counted. Its energy hasn't been tested against measurement."], "structure": {"cell": {"a": 4.56, "c": 21.635}, "sites": [["Hf", "6c", 0, 0, 0.381], ["Rh", "3a", 0, 0, 0], ["Rh", "6c", 0, 0, 0.2579], ["In", "6c", 0, 0, 0.1299]], "relaxed_in": "r²SCAN", "starting_structure": "a calculated one from the Alexandria database"}, "values": {"unscreened_plasma_energy_of_free_electrons_eV": 3.54, "least_unscreened_plasma_energy_over_polarisations_eV": 3.3, "polarisation_of_plasmon_and_onset": "along c", "lowest_plasmon_eV": 12.65, "interband_onset_eV": null, "reflectance_percent": {"450 nm": 42, "550 nm": 49, "633 nm": 46, "650 nm": 45}, "permittivity_at_633_nm": {"ε1": 9.5, "ε2": 18}, "dip_in_reflectance": {"wavelength_nm": 410, "reflectance_percent": 40}, "interband_ε2": {"0.5 eV": 27, "0.75 eV": 32, "1 eV": 28, "1.25 eV": 23, "1.5 eV": 17, "2 eV": 19, "3 eV": 11, "5 eV": 15}, "colour_CIELAB": {"L*": 75, "a*": -3, "b*": 7, "C*": 7}, "sunlight_absorbed_by_an_opaque_piece_percent": 50, "daylight_through_a_10_nm_film_percent": 25, "width_of_hyperbolic_range_eV": 0.0, "absorption_of_a_small_sphere_in_water_um2_per_um3": {"400 to 700 nm": 13, "700 to 1350 nm": 6.0}, "mean_interband_ε2_from_800_to_2500_nm": 26}, "ground_state": {"method": "r²SCAN", "program": "dft", "energy_above_hull_meV_per_atom": 0, "magnetic_order": "none"}, "notes_on_the_results": {"notes": ["The free electrons' plasma energy is 3.54 eV (3.3 across c and 4.0 along c). The plasmon is given for light polarised along c, where the crystal conducts best. That polarisation's ε₁ first rises through zero at 1.44 eV, but with an ε₂ of 20 that is too damped to count as a plasmon. The lowest zero that is sharp, or has little loss, is the plasmon at 12.65 eV.", "Up to 8 eV, the mean ε₂ of the transitions between bands has local peaks of 32 at 0.8 eV, 20 at 2.1 eV and 19 at 4.6 eV. For light polarised along c, the ε₂ of the transitions between bands is already over 1 at 0.3 eV, the lowest energy that is looked at, so no onset is given. A clear window, in which it stays under 1 just above the plasmon, is looked for only where the plasmon lies under 5 eV.", "At 633 nm, depending on the polarisation, it reflects 43% across c and 53% along c, a contrast of 10 points.", "The absorption of a small sphere of it in water has no strong, clear peak between 0.5 and 5 eV, but rises to 35 μm² per μm³ by 5 eV. The sphere's plasmon needs ε₁ near −3.5 and a small ε₂.", "From 0.59 eV to 1.43 eV, ε₁ is negative for one polarisation and positive for another, and that is the widest of several such stretches. But to count as hyperbolic it has to be larger in size than ε₂ in both, and no such range is 0.05 eV wide. Within that stretch it comes nearest at 1.20 eV, where ε is 6.1 + 24i across c and −5.3 + 28i along c."]}, "run_times": {"this_property": ["r²SCAN single point with independent-particle optics (7 atoms, 500 k-points, 129 bands, k·p interpolation between the k-points): 84 s on 4 vCPUs (AMD EPYC)."]}}